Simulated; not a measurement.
{"formula": "Fe2Pd8In", "space_group": "C2/m", "property": "orbital make-up of the electronic states", "method": {"name": "r²SCAN, with Löwdin's projections of the states", "program": "our DFT code", "known_error": "In our tests on 61 crystals, our DFT code and VASP agreed within 0.05 eV on a centre and 1 point on a share nine times in ten, but another choice of orbitals often changes a share by 10 to 60% of itself, and typically moves a centre by 0.1 eV, or by 0.3 for an early metal's d and 0.7 for a metal's p."}, "notes": ["Our DFT code projects the states on free atoms' orbitals, made orthogonal by Löwdin's method, and our own script averages over energy, so counts and shares are approximate.", "A shell's centre is the mean energy of the middle 80% of its filled states, over all its element's atoms, and its marks are the means around their 10% and 90% points. Its count includes its share of the bonds, so a formally empty shell has one too.", "Energies are from the Fermi level, and states are counted down to −12 eV, or −17 for In 5s and In 5p. A shell may have gaps between its marks, so its centre is a mean and needn't be a level. Weight in a distant band can pull a mark far out, and the centre too.", "Densities of states are of both spins, and are converged to about 5%, except beside narrow peaks and in dips. Those at the Fermi level are averaged over about 0.1 eV, so beside a steep edge they take in its tail.", "The rest of the states lies in shells that aren't named, such as most elements' outer s, or in no orbital, as between the atoms. Most metals' empty p shells aren't projected on, so their neighbours' counts and shares take in part of that weight.", "These states are calculated without spin–orbit coupling, which would split In 5p.", "The remaining notes are on the crystal's structure and ground state.", "r²SCAN puts the magnetic metals Cr, Fe and Co too low in energy beside many of their compounds, so one that has been made can seem unstable, most of all where that element is among its competing phases.", "r²SCAN can give a metal moments that are too large, or that the real one lacks, and can choose the wrong order."], "values": {"filled_shells": {"Fe 3d": {"electrons_per_atom": 6.3, "centre_eV": -3.96, "lower_mark_eV": -5.5, "upper_mark_eV": -1.2}, "Pd 4d": {"electrons_per_atom": 9.3, "centre_eV": -2.88, "lower_mark_eV": -4.9, "upper_mark_eV": -1.0}, "In 5s": {"electrons_per_atom": 1.1, "centre_eV": -6.29, "lower_mark_eV": -8.0, "upper_mark_eV": -1.5}, "In 5p": {"electrons_per_atom": 2.1, "centre_eV": -3.61, "lower_mark_eV": -5.8, "upper_mark_eV": -0.7}}, "states_at_the_fermi_level_per_eV_per_atom": 0.53, "mean_states_per_eV_per_atom_in_ranges_from_the_fermi_level": {"−1.5 to 0 eV": 1.06, "−0.3 to 0 eV": 0.54, "0 to 0.3 eV": 0.53, "0 to 1.5 eV": 0.68}, "shares_at_the_fermi_level_percent": {"Pd 4d": 42, "Fe 3d": 30, "In 5p": 6, "In 5s": 1, "the rest": 20}, "states_at_the_fermi_level_per_eV_per_atom_of_its_element": {"Fe 3d": 0.88, "Pd 4d": 0.31, "In 5s": 0.078, "In 5p": 0.36}}, "structure": {"cell": {"a": 13.893, "b": 3.984, "c": 6.201, "beta": 106.38}, "sites": [["Fe", "4i", 0.2768, 0, 0.3479], ["Pd", "4i", 0.1018, 0, 0.4677], ["Pd", "4i", 0.1821, 0, 0.921], ["Pd", "4i", 0.3506, 0, 0.7889], ["Pd", "4i", 0.4548, 0, 0.2728], ["In", "2a", 0, 0, 0]], "relaxed_in": "r²SCAN", "starting_structure": "a calculated one from the Alexandria database"}, "ground_state": {"method": "r²SCAN", "program": "our DFT code", "energy_above_hull_meV_per_atom": 21, "magnetic_order": "ferromagnetic"}, "notes_on_the_results": {"notes": ["Within 1.5 eV of the Fermi level the density of states, per eV and atom and averaged over about 0.1 eV, is highest (1.73) at the lower end of that range. Within 1.5 eV of the Fermi level it is lowest (0.44) at the upper end of that range."]}, "run_times": {"this_property": ["Our DFT code, r²SCAN single point with density of states (11 atoms, 486 k-points, 3,179-point k-mesh for the density of states, spin-polarised): 3.2 min on 16 vCPUs (AMD EPYC)."]}}